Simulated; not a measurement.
{"property": "capture of carriers at a defect's level", "host": "β-Ga₂O₃", "formula": "Ga2O3", "space_group": "C2/m", "defect": "Si on a site of Ga next to a vacancy of O", "symbol": "Si_Ga–v_O", "level": "(+2/+1)", "lies_on": "site 1 of Ga's 2 kinds (4 O at a mean 1.84 Å in the crystal) and site 3 of O's 3 kinds (3 Ga at a mean 1.87 Å in the crystal)", "method": "Every value is calculated by DFT, and not measured, in our plane-wave PAW DFT code. Each is under its method's name: the screened hybrid HSE06; DD-r²SCAN, which is r²SCAN with a share of 1/ε∞ = 0.265 of unscreened exact exchange; the middle-range hybrid HISS; or plain r²SCAN, whose gap is too narrow. The cell has 170 sites, on r²SCAN's lattice, with one mean-value k-point and smooth cutoffs centred on 510 eV (HSE06 and HISS) and 540 eV (DD-r²SCAN and r²SCAN). Each charge's start came from a search of many sites, shapes and spins in r²SCAN and HSE06, on an earlier build. HSE06 relaxed those starts. To find two states that a downhill path joins, one charge's structure is then given the other charge and relaxed. Each method relaxed both states at those spins, and followed each along the line through the minima, with closed shells kept unpolarised. Lower electronic states were searched for at both minima's structures, and not at the other points. The points take a looser SCF tolerance than the default, which moved a test's energy by under 0.2 meV. Where the carrier leaves its orbital on the defect, the difference of the two curves is extended as a straight line. Levels have Kumagai and Oba's correction (Phys. Rev. B 89, 195205), and count from that method's own band edges. The ions beyond the cell are added, as a second vibration that a point charge displaces, to the relaxation energies, Huang–Rhys factors, light, barriers and cross-sections. Cross-sections follow Alkauskas, Yan and Van de Walle (Phys. Rev. B 90, 075202), on each method's anharmonic curves. All take HSE06's electron–phonon coupling with the bands within 26 meV of the edge, uncorrected for the cell's charge, and a point charge's Sommerfeld factor at HSE06's harmonic mean mass. That analysis is by our own code. There is no spin–orbit coupling, dispersion term, vibrational entropy or narrowing of the gap by vibrations.", "lab_check": {"result": "This kind missed most of the marks that were set before it was compared with measurements. Only its levels passed. The figures are HSE06's, mostly for Si, Ge and GaN, and no gate oxide or silicon nitride was checked.", "levels": "Passed in HSE06 and DD-r²SCAN, and missed in the other two. 55 of 57 were found, and missed by 0.13 eV on average (10% of the gap), and by up to 0.67. DD-r²SCAN's missed by 0.13, HISS's by 0.18 and r²SCAN's by 0.28. Differences within a host missed by 0.14 eV, which is 90% of their mean size, though those over 0.2 eV had the right sign in 93% of pairs. The only three in oxides (Ga₂O₃ and ZnO) were all about 0.4 eV too shallow (34 to 71% of their depth). HSE06's gaps of GaN and AlN are 8% too narrow, and the other hybrids' 5 to 16% too wide. Oxides' gaps may be further off.", "relaxation_energies": "Missed. 20 were too large by 0.17 eV on average (53% of the measured mean), as an offset and not a factor, and the other hybrids' were larger still. In GaN about 0.07 eV of that comes from how the measured ones are defined. Changes within a host were good to 28%, and those over 0.1 eV had the right sign in 96% of pairs. Ten phonon energies were 37% too low, largely as they leave out the ions beyond the cell.", "light": "Missed. All 16 energies were too low, by 0.45 eV on average (17%; DD-r²SCAN's missed by 12% and HISS's by 11%) and by up to 1.3 in ZnO, though changes over 0.2 eV within a host all had the right sign. Ten widths in GaN were within 11% on average, but their order was unreliable.", "cross_sections": "Missed badly. 30 of 44 got a value. The 16 that release under three times their relaxation energy were off by a median factor of 10, and by up to 10⁵. The other 14 were off by a median factor of about 6,000, and by up to 10¹⁰ or more, nearly all too low, as were all 7 at attractive centres.", "barriers": "Missed. The cross-sections' own had a value for only 11, which missed by 0.02 eV on average, or as much as their size. Of the 16 classical barriers on the curves, 8 were under 0.1 eV, and the rest were 0.12 to 2.3 eV. So a high barrier or a small cross-section here doesn't show that the real capture is slow."}, "known_error": "A random sample, of 69 levels of 25 defects, was repeated in HSE06 in a cell about twice as large, at one k-point. In gaps over 2 eV the levels moved by 0.3% of the gap on average, the relaxation energies by 1.5% of their mean and the barriers by 5% of theirs. In narrower gaps those were 1.3%, 7% and 27%, the last mostly in a few cases. Cross-sections typically moved under twofold, but at worst by over 10⁵ (in Ge). By the later, fuller set of those repeats, about one in nine distances between the minima, and one in seven Huang–Rhys factors, moved by 10% or more. Searching 26 crossings in all coordinates changed their barriers by about 20% of their mean, and lowered 5 by over 0.1 eV. In a small cell, VASP's HSE06 repeated 172 sums of the two relaxation energies to 0.3% of their mean in the wider gaps, and to 0.5% in the narrower. In one more it ended in another electronic state, and was 55% higher. A barrier that rests on an extended curve is rough. Searching 61 defects again, with three times the random moves, found a lower state at 7 of their 183 stable charges (4%).", "definitions": "Q is the mass-weighted distance along the straight line from the higher charge's minimum (x = 0) to the lower's (x = 1). A charge's relaxation energy is its energy at the other's structure above its own minimum. Its phonon energy is from the cell's curvature along Q about that minimum, and its Huang–Rhys factor counts the phonons in its relaxation. A barrier on the curves is the least classical energy at which the two states meet, with the carrier at its band's edge. Tunnelling or a crossing off the line can make a real activation energy far lower, and a repulsive centre's field adds to it. Marcus's is (released − λ)²/4λ, for the mean relaxation energy λ, where the two are within twofold. A capture is inverted if it releases more than the final charge's relaxation energy. Light's energies are vertical ones, between the level and that band's edge. They're given where they lie in the gap and both charges keep the carrier on the defect, and don't show that it glows. A width is at half height, for a Gaussian. It takes one vibration along the line for all those in the cell, and so is narrower than they would give wherever soft and stiff ones both take part. A cross-section is for direct capture by many phonons alone, into one final structure, and is the coefficient over √(3kT/m), with the density-of-states mass. It leaves out capture through excited or hydrogen-like states, other vibrations, Auger capture and light, so a real one can be far larger. The carrier is taken to be in its band, though many oxides trap holes by themselves. A host's atom between the sites, with an empty site beside it, has sometimes just swung aside by about 1 Å, with its bonds whole. A small v is a vacancy.", "notes_with_values_in_HSE06_unless_they_name_another_method": ["In this host HSE06 traps a hole with no defect, about 0.24 eV from its band's edge. So a defect binds one only by as much as its level is deeper than that.", "Some of these results are doubtful; see the notes after them."], "band_gap_eV": {"HSE06": 4.21, "DD-r²SCAN": 5.54, "HISS": 5.39, "r²SCAN": 3.02}, "level_above_valence_band_eV": {"HSE06": 1.54, "DD-r²SCAN": 2.39, "HISS": 2.28, "r²SCAN": 0.73}, "distance_between_the_minima_u½Å": {"HSE06": 3.65, "DD-r²SCAN": 3.85, "HISS": 3.92, "r²SCAN": 3.56}, "longest_move_of_an_atom_Å": {"HSE06": 0.33, "DD-r²SCAN": 0.35, "HISS": 0.36, "r²SCAN": 0.32}, "part_of_each_relaxation_energy_from_ions_beyond_the_cell_eV": 0.3, "states": [{"charge": 2, "net_spin_μB": 1, "structure_in_HSE06": "One Si lies on a 4-fold site of Ga, with 3 O at 1.61 to 1.63 Å. A 3-fold site of O is empty, 1.97 Å from the Si.", "relaxation_is_a_rough_one_from_an_extended_curve_in": "r²SCAN", "relaxation_energy_eV": {"HSE06": 1.42, "DD-r²SCAN": 1.57, "HISS": 1.64, "r²SCAN": 1.26}, "phonon_energy_meV": {"HSE06": 25, "DD-r²SCAN": 25, "HISS": 25, "r²SCAN": 24}, "Huang_Rhys_factor": {"HSE06": 48.0, "DD-r²SCAN": 54.0, "HISS": 57.0, "r²SCAN": 43.0}}, {"charge": 1, "net_spin_μB": 0, "structure_in_HSE06": "One Si lies on a 4-fold site of Ga, with 3 O at 1.66 to 1.69 Å and 1 Ga at 2.57 Å. A 3-fold site of O is empty, 1.75 Å from the Si.", "relaxation_energy_eV": {"HSE06": 1.6, "DD-r²SCAN": 1.7, "HISS": 1.79, "r²SCAN": 1.47}, "phonon_energy_meV": {"HSE06": 33, "DD-r²SCAN": 32, "HISS": 33, "r²SCAN": 32}, "Huang_Rhys_factor": {"HSE06": 44.0, "DD-r²SCAN": 47.0, "HISS": 49.0, "r²SCAN": 40.0}}], "electron_capture": {"reaction": "Si_Ga–v_O(+2) + e⁻ → Si_Ga–v_O(+1)", "centre": "attractive", "energy_released_eV": {"HSE06": 2.67, "DD-r²SCAN": 3.15, "HISS": 3.11, "r²SCAN": 2.29}, "barrier_rests_on_an_extended_curve_in": "HSE06, DD-r²SCAN and HISS", "Marcus's_barrier_eV": {"HSE06": 0.22, "DD-r²SCAN": 0.35, "HISS": 0.28, "r²SCAN": 0.16}, "emitted_light_eV": {"HSE06": 1.07, "DD-r²SCAN": 1.45, "HISS": 1.32, "r²SCAN": 0.83}, "its_width_at_0_K_eV": {"HSE06": 0.55, "DD-r²SCAN": 0.56, "HISS": 0.57, "r²SCAN": 0.53}, "absorbed_light_that_frees_the_carrier_eV": {"HSE06": 4.08, "DD-r²SCAN": 4.72, "HISS": 4.75}, "doubts_on_the_cross_section": "An attractive centre often captures much faster through its hydrogen-like states.", "direct_multiphonon_cross_section_at_300_K_cm²": {"HSE06": 1e-14, "DD-r²SCAN": 1.8e-16, "HISS": 1.5e-15, "r²SCAN": 7e-14}, "its_range_among_the_hybrids_in_decades": 1.7, "in_HSE06": {"coupling_eV_per_u½Å": 0.11, "coupling_taken_at": "Si_Ga–v_O(+1)", "Sommerfeld_factor_at_300_K": 15.0, "coefficient_at_300_K_cm³_per_s": 2.3e-07, "cross_section_cm²": {"150 K": 3.5e-15, "450 K": 2.4e-14}, "its_activation_energy_near_300_K_eV": 0.05}}, "hole_capture": {"reaction": "Si_Ga–v_O(+1) + h⁺ → Si_Ga–v_O(+2)", "centre": "repulsive", "energy_released_eV": {"HSE06": 1.54, "DD-r²SCAN": 2.39, "HISS": 2.28, "r²SCAN": 0.73}, "barrier_rests_on_an_extended_curve_in": "HSE06 and r²SCAN", "barrier_on_the_curves_eV": {"HSE06": 0.0, "HISS": 0.08, "r²SCAN": 0.07}, "Marcus's_barrier_eV": {"HSE06": 0.0, "DD-r²SCAN": 0.09, "HISS": 0.05, "r²SCAN": 0.07}, "emitted_light_eV": {"HSE06": 0.13, "DD-r²SCAN": 0.82, "HISS": 0.64}, "its_width_at_0_K_eV": {"DD-r²SCAN": 0.55}, "absorbed_light_that_frees_the_carrier_eV": {"HSE06": 3.14, "DD-r²SCAN": 4.09, "HISS": 4.07, "r²SCAN": 2.19}, "doubts_on_the_cross_section": "A point charge overstates the repulsion of so heavy or weakly screened a carrier.", "direct_multiphonon_cross_section_at_300_K_cm²": {"HSE06": 2.5e-20, "DD-r²SCAN": 7.3e-22, "HISS": 3.5e-21, "r²SCAN": 2.1e-21}, "its_range_among_the_hybrids_in_decades": 1.5, "in_HSE06": {"coupling_eV_per_u½Å": 0.0059, "coupling_taken_at": "Si_Ga–v_O(+2)", "Sommerfeld_factor_at_300_K": 1.4e-05, "coefficient_at_300_K_cm³_per_s": 1.5e-13, "cross_section_cm²": {"150 K": 9.4e-22, "450 K": 1.1e-19}, "its_activation_energy_near_300_K_eV": 0.1}}, "agreement_between_methods": {"the_level_lies": {"in the gap's lower half": "HSE06, DD-r²SCAN, HISS and r²SCAN"}, "the_lower_barrier_on_the_curves_is": {"the hole's": "HSE06, DD-r²SCAN, HISS and r²SCAN"}, "the_electron's_capture_is": {"inverted": "HSE06, DD-r²SCAN, HISS and r²SCAN"}, "the_hole's_capture_is": {"inverted": "HSE06, DD-r²SCAN and HISS", "not inverted": "r²SCAN"}, "range_of_λ_among_the_hybrids_as_percent_of_its_mean": 13}, "atoms_in_HSE06": {"orbital_that_takes_the_carrier": "By Löwdin's projections at x = 0.5 and one k-point, which can make like atoms differ, it has 27% on Si1 (mostly p), 25% on Ga1 (mostly p), 6% on O2 (mostly p), 6% on O1 (mostly p) and 5% on O4 (mostly p), and 3% on the half of the atoms that is furthest from the defect.", "bonds_and_near_distances_that_change_most_Å_from_+2_to_+1": ["Ga1–Si1 3.069 → 2.571", "Ga1–Ga2 3.629 → 3.355", "Ga2–Si1 3.687 → 3.513", "Ga1–O6 1.825 → 1.917", "Ga1–O5 1.835 → 1.910", "Ga1–O4 1.796 → 1.868", "Ga3–O1 2.103 → 2.038", "O2–Ga4 2.311 → 2.254"], "shortest_distances_between_a_vacancy's_neighbours_Å": ["Ga–Si 3.07 → 2.57 (3.04 in the perfect crystal)", "Ga–Ga 3.63 → 3.35 (3.33 in the perfect crystal)", "Ga–Si 3.69 → 3.51 (3.33 in the perfect crystal)"], "columns": "atom | place at x = 0, in Å from the defect's middle | move to x = 1, in Å | moments at x = 0 and 1, in μB | Bader charges likewise", "nearest_atoms": ["Si1 | -0.56 -0.79 -0.17 | 0.07 0.21 0.03 | 0.35 0.00 | 2.70 2.36", "O1 | -0.88 -0.72 -1.75 | 0.00 0.00 0.00 | 0.06 0.00 | -1.54 -1.53", "O2 | -1.68 -0.70 0.99 | -0.01 -0.01 0.01 | 0.07 0.00 | -1.55 -1.54", "O3 | 0.41 -2.07 0.12 | 0.02 0.10 0.01 | 0.03 0.00 | -1.52 -1.51", "Ga1 | -0.54 2.28 -0.13 | 0.15 -0.29 0.04 | 0.20 0.00 | 1.74 1.49", "Ga2 | 2.69 0.79 0.56 | -0.02 0.00 -0.01 | 0.04 0.00 | 1.98 1.98", "O4 | -0.88 2.27 -1.90 | 0.00 0.01 0.02 | 0.04 0.00 | -1.31 -1.34", "O5 | 0.51 3.74 0.19 | 0.01 -0.10 -0.01 | 0.01 0.00 | -1.32 -1.33", "O6 | -1.79 2.27 1.20 | 0.01 0.01 -0.01 | 0.04 0.00 | -1.32 -1.34", "Ga3 | -0.54 -2.30 -3.10 | -0.01 0.04 0.05 | 0.01 0.00 | 2.06 2.06", "Ga4 | -1.93 -2.31 2.64 | 0.01 0.01 -0.03 | 0.00 0.00 | 2.05 2.05"]}, "curves_in_HSE06": {"columns": "x | Q in u½Å | the cell's energy in eV above its own minimum, of Si_Ga–v_O(+2) | of Si_Ga–v_O(+1). Brackets mark a point that the curve leaves out, as one charge's electrons are changing their state there or before it, and a dash one that wasn't obtained.", "points": ["-1.94 | -7.08 | 2.328 | –", "-1.28 | -4.68 | 1.333 | (4.015)", "-0.80 | -2.91 | 0.573 | (3.131)", "-0.36 | -1.33 | 0.128 | 2.149", "0.00 | 0.00 | 0.000 | 1.299", "0.25 | 0.91 | 0.065 | 0.784", "0.50 | 1.83 | 0.268 | 0.372", "0.75 | 2.74 | 0.618 | 0.099", "1.00 | 3.65 | 1.119 | 0.000", "1.30 | 4.76 | (1.903) | 0.167", "1.56 | 5.71 | (2.508) | 0.628", "1.82 | 6.64 | – | 1.433", "2.07 | 7.55 | – | 2.642"]}, "host_crystal": {"primitive_cell_Å": ["0.0000 3.0398 0.0000", "-1.3888 0.0000 5.6410", "6.1283 -1.5199 0.0022"], "supercell_matrix": [[-2, -2, -1], [-4, 1, 0], [1, -1, -2]], "nearest_image_Å": 12.6, "means_over_directions_in_r²SCAN": {"optical_permittivity": 3.78, "static_permittivity": 11.0, "mean_longitudinal_optical_phonon_meV": 80}, "masses_of_one_band_and_valley_in_HSE06": {"electron": {"density_of_states": 0.27, "harmonic_mean": 0.27}, "hole": {"density_of_states": 3.7, "harmonic_mean": 3.6}}}, "notes_on_the_results": {"notes_with_values_in_HSE06_unless_they_name_another_method": ["This Si_Ga–v_O(+2) lies 0.92 eV above the lowest that was found at that charge, which lies on site 1 of Ga's 2 kinds (4 O at a mean 1.84 Å in the crystal) and site 2 of O's 3 kinds (4 Ga at a mean 2.01 Å in the crystal) and is no longer the defect as it's named. The level between the two charges' lowest states, which needs a change of site, is at 2.46 eV from the valence band's edge.", "Si_Ga–v_O(+2) is never the lowest charge if another defect of the same atoms counts at +3 and the lowest form at +2 doesn't (a negative U), by at least 0.86 eV: +3 and +1 are equal at 3.04 eV from the valence band's edge, though their lowest states and its own aren't all on one kind of site.", "In the search for starts this pair at +2 and +1 lay above its separated parts at every Fermi level, so there it isn't bound, and would last only while they can't move."]}, "run_times": ["HSE06 relaxation and search for lower electronic states in our DFT code, 4 runs (169 atoms): 22 to 33 s each on one H100.", "HSE06 in our DFT code: both charges' relaxations, the points of both curves, and the searches for lower electronic states (169 atoms): 182 s on one H100.", "HSE06 relaxation of the perfect supercell, and band edges in the primitive cell, in our DFT code (170 atoms): 19 s on one H200.", "HSE06 electron–phonon couplings with the band edges in our DFT code (169 atoms): 149 s on one H100.", "DD-r²SCAN in our DFT code: both charges' relaxations, the points of both curves, and the searches for lower electronic states (169 atoms): 231 s on one H100.", "DD-r²SCAN relaxation of the perfect supercell, and band edges in the primitive cell, in our DFT code (170 atoms): 17 s on one H200.", "HISS in our DFT code: both charges' relaxations, the points of both curves, and the searches for lower electronic states (169 atoms): 268 s on one H100.", "HISS relaxation of the perfect supercell, and band edges in the primitive cell, in our DFT code (170 atoms): 51 s on one H200.", "r²SCAN in our DFT code: both charges' relaxations, the points of both curves, and the searches for lower electronic states (169 atoms): 861 s on 32 vCPUs (AMD EPYC 9755).", "r²SCAN relaxation of the perfect supercell, and band edges in the primitive cell, in our DFT code (170 atoms): 20 s on 32 vCPUs (AMD EPYC)."]}